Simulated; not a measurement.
{"formula": "MnPdZn2", "space_group": "Fm-3m", "property": "optical response and colour of a metal", "method": {"name": "r²SCAN", "program": "dft", "known_error": "In our tests on 21 metals, its reflectance near 633 nm missed the measured one by 4 percentage points in the median, but by 19 to 28 in copper, TiN and AuAl₂, and in an earlier test by 38 in VN."}, "notes": ["The spectrum is that of independent particles, without local fields or spin–orbit coupling. The free electrons' damping isn't calculated, but taken as 0.1 eV. The transitions between bands are smeared by 0.1 eV, and their lifetimes, which would smooth peaks and dips, are left out.", "A reflectance is a flat surface's at normal incidence, and the colour is that of its mirror reflection in daylight. They and ε are means over polarisations. The film is free-standing and has that mean ε, and the sunlight is AM1.5G. The sphere is far smaller than the wavelength, and a value for a range is a mean over photon energy. The dip is the lowest clear local minimum from 390 to 750 nm, and its place is only rough.", "These are the figures of the magnetic order that is given, and can change much with that order. The plasma energy and colour can be far off if the moments are false.", "The lowest plasmon is taken as the first energy at which ε₁ rises through zero with an ε₂ under 2, or under 5 if that zero is sharp. The strongest peak of energy loss can lie far higher. Over 8 eV ε₁ often grazes zero, so the plasmon can be many eV wide, and another zero could have counted. Its energy hasn't been tested against measurement.", "The remaining notes are on the crystal's structure and ground state.", "r²SCAN can give a metal moments that are too large, or that the real one lacks, and can choose the wrong order."], "structure": {"cell": {"a": 6.077}, "sites": [["Mn", "4a", 0, 0, 0], ["Pd", "4b", 0.5, 0.5, 0.5], ["Zn", "8c", 0.25, 0.25, 0.25]], "relaxed_in": "r²SCAN", "starting_structure": "a calculated one from the Open Quantum Materials Database"}, "values": {"unscreened_plasma_energy_of_free_electrons_eV": 7.13, "lowest_plasmon_eV": 13.16, "interband_onset_eV": null, "reflectance_percent": {"450 nm": 31, "550 nm": 52, "633 nm": 67, "650 nm": 67}, "permittivity_at_633_nm": {"ε1": -9.3, "ε2": 9.4}, "dip_in_reflectance": {"wavelength_nm": 460, "reflectance_percent": 31}, "interband_ε2": {"0.5 eV": 11, "0.75 eV": 5.7, "1 eV": 6.0, "1.25 eV": 7.8, "1.5 eV": 11, "2 eV": 7.9, "3 eV": 9.3, "5 eV": 6.1}, "plasmonic_quality_−ε1/ε2_at_633_nm": 0.98, "colour_CIELAB": {"L*": 77, "a*": 8, "b*": 24, "C*": 25}, "sunlight_absorbed_by_an_opaque_piece_percent": 35, "daylight_through_a_10_nm_film_percent": 50, "absorption_of_a_small_sphere_in_water_um2_per_um3": {"400 to 700 nm": 27, "700 to 1350 nm": 6.2}, "mean_interband_ε2_from_800_to_2500_nm": 7.4}, "ground_state": {"method": "r²SCAN", "program": "dft", "energy_above_hull_meV_per_atom": 5, "magnetic_order": "ferromagnetic"}, "notes_on_the_results": {"notes": ["The mean ε₁ first rises through zero at 2.53 eV, but with an ε₂ of 6.1 that is too damped to count as a plasmon. The lowest zero that is sharp, or has little loss, is the plasmon at 13.16 eV.", "Up to 8 eV, the mean ε₂ of the transitions between bands has local peaks of 14 at 1.7 eV, 11 at 3.2 eV and 8.4 at 5.6 eV. It is already over 1 at 0.3 eV, the lowest energy that is looked at, so no onset is given. A clear window, in which it stays under 1 just above the plasmon, is looked for only where the plasmon lies under 5 eV.", "Between 0.5 and 5 eV, a small sphere of it in water absorbs with its most prominent peak at 2.33 eV, where its cross-section for each volume is 41 μm² per μm³ and ε is −2.7 + 6.0i. By 5 eV that cross-section has risen further, to 65. The sphere's plasmon needs ε₁ near −3.5 and a small ε₂."]}, "run_times": {"this_property": ["r²SCAN single point with independent-particle optics (4 atoms, 16×16×16 k-mesh, 61 bands, k·p interpolation between the k-points, spin-polarised): 81 s on 4 vCPUs (Intel Xeon)."]}}